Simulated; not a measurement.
{"formula": "BaSr2Pt7B2", "space_group": "R-3m", "property": "electric field gradients and quadrupole couplings", "method": {"name": "r²SCAN", "program": "dft", "known_error": "These runs use's own PAW data, which differ from the ground state's."}, "notes": ["The gradients are for atoms at rest. Vzz is the tensor's principal value of largest size. A coupling is the size of eQVzz/h, for the isotope's tabulated quadrupole moment Q (Stone, IAEA, INDC(NDS)-0833, 2021). A site's number counts its element's sites in the structure's order.", "Spin–orbit coupling is left out, which can move the gradients at and beside Pt. In our tests it moved some heavy elements' by next to nothing, and Bi's in Bi₂Se₃ by over half."], "caution": "Some of these results are doubtful; see the notes after them.", "values": {"sites": {"Ba": {"Vzz_1e21_V_per_m2": 26.5, "asymmetry": 0.0, "isotope": "137Ba", "quadrupole_coupling_size_MHz": 151, "highest_NQR_line_MHz": 75.6}, "Sr": {"Vzz_1e21_V_per_m2": -0.01}, "Pt1": {"Vzz_1e21_V_per_m2": -22.7, "asymmetry": 0.0, "Vzz_axis": "along c"}, "Pt2": {"Vzz_1e21_V_per_m2": 19.0, "asymmetry": 0.9, "Vzz_axis": "at right angles to c"}, "B": {"Vzz_1e21_V_per_m2": -0.06, "asymmetry": 0.0, "isotope": "11B", "quadrupole_coupling_size_MHz": 0.056, "highest_NQR_line_MHz": 0.028}}}, "structure": {"cell": {"a": 5.66, "c": 23.115}, "sites": [["Ba", "3a", 0, 0, 0], ["Sr", "6c", 0, 0, 0.1448], ["Pt", "3b", 0, 0, 0.5], ["Pt", "18h", 0.1645, 0.8355, 0.3983], ["B", "6c", 0, 0, 0.3298]], "relaxed_in": "r²SCAN", "starting_structure": "a calculated one from the Open Quantum Materials Database"}, "ground_state": {"method": "r²SCAN", "program": "dft", "energy_above_hull_meV_per_atom": 46, "magnetic_order": "none"}, "notes_on_the_results": {"notes": ["By Löwdin's projections in the DFT code, Pt1's d orbitals hold 9.07 electrons, and dxy + dx²−y² − (dxz + dyz)/2 − dz² is +0.13, with z along the axis of Vzz; Pt2's d orbitals hold 8.91 electrons, and dxy + dx²−y² − (dxz + dyz)/2 − dz² is −0.18, with z along the axis of Vzz. These counts move charge from anions to cations, so they compare only between sites with like neighbours, and to about 0.03 electron. A positive imbalance makes Vzz more positive, but uneven p orbitals, which aren't counted, often outweigh it.", "The gradient at Pt1 and Pt2 is what is left of large parts that cancel.", "At Ba, Sr and B, a coarser mesh of k-points may change the gradient by up to a quarter, or by 0.04 × 10²¹ V/m² where it is small.", "We haven't compared a gradient at Pt1 and Pt2 with measurement, so the known error doesn't cover it.", "At Sr the asymmetry comes out as 0.00, and 87Sr's coupling and highest NQR line as 0.047 and 0.008 MHz. Only Vzz is given as a value, and it shows only that the gradient is near zero, since in a metal so small a one may be mostly the k-mesh's noise.", "Where the asymmetry is near 1, Vzz's sign and axis say little."]}, "run_times": {"this_property": ["r²SCAN single point with electric field gradients (12 atoms, 1,323 k-points): 2.1 min on 4 vCPUs (Intel Xeon).", "r²SCAN single point with electric field gradients on a coarser k-mesh as a check (12 atoms, 500 k-points): 60 s on 4 vCPUs (Intel Xeon).", "r²SCAN single point (12 atoms, 500 k-points): 31 s on 4 vCPUs (AMD EPYC).", "Together these used 14 vCPU-minutes."]}}